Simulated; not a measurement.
{"formula": "CoInTeO6", "space_group": "P312", "property": "Pockels effect", "method": {"name": "r²SCAN perturbation theory for χ⁽²⁾ and the Raman tensors, and r²SCAN+U (U = 2.3 eV on Co) for the Born charges and the vibrations at Γ, in a clamped cell at 0 K and at low optical frequency", "program": "The DFT code, with our own scripts for combining those by Veithen, Gonze and Ghosez's formula", "known_error": "In our tests on ten bulk crystals with gaps over 1.5 eV in r²SCAN, a main entry was typically 16% from the measured one and 0.6 to 1.3 times it, but three or four times off against films of AlN and GaN, and other entries were rougher."}, "notes": ["r is in Voigt's notation, with x along a and z along c. Symmetry gives the entries that aren't listed, and all change sign in the inverted crystal.", "Each largest value is over all polarisations of the light and directions of the field. The field's sense, which isn't given, is the one that makes r positive, and its parts' signs follow that.", "A field E changes the refractive index n by −n³rE/2.", "A direction in square brackets is a lattice vector's.", "The values leave out spin–orbit coupling.", "The remaining notes are on the crystal's structure and ground state.", "In a compound of low-spin Fe, Co or Ni without moments, the gap in r²SCAN+U can be too wide as well as too narrow."], "structure": {"cell": {"a": 4.982, "c": 4.623}, "sites": [["Co", "1a", 0, 0, 0], ["In", "1d", "1/3", "2/3", 0.5], ["Te", "1e", "2/3", "1/3", 0], ["O", "6l", 0.3301, 0.0239, 0.7729]], "relaxed_in": "r²SCAN+U (U = 2.3 eV on Co)", "starting_structure": "a guess, made by putting other elements into another crystal's structure, and relaxing or resizing it with learned potentials"}, "values": {"largest_r_pm_per_V": 1.05, "largest_n3r_pm_per_V": 13.0, "largest_n3r_over_the_permittivity_along_the_field_pm_per_V": 1.22, "of_the_largest_r": {"light_polarised": "at θ = 80° from z and φ = 60° from x", "field": "along [1 −1 0]", "electrons_part_pm_per_V": 0.84, "ions_part_pm_per_V": 0.21, "clamped_permittivity_along_the_field": 10.7, "vibrations_that_give_most": [{"frequency_cm-1": 533, "part_pm_per_V": 0.23, "kinetic_energy": "74% on O and 24% on Co"}, {"frequency_cm-1": 184, "part_pm_per_V": -0.08, "kinetic_energy": "70% on In and 15% on Te"}, {"frequency_cm-1": 397, "part_pm_per_V": 0.08, "kinetic_energy": "46% on Co, 38% on O and 16% on Te"}]}, "r_pm_per_V": {"r22": 1.02, "r41": -0.19}, "electrons_parts_pm_per_V": {"r22": 0.87, "r41": 0.0}, "ions_parts_pm_per_V": {"r22": 0.15, "r41": -0.19}, "refractive_indices_for_light_polarised": {"across c": 2.32, "along c": 2.042}}, "ground_state": {"method": "r²SCAN+U", "program": "dft", "energy_above_hull_meV_per_atom": 0, "magnetic_order": "none"}, "notes_on_the_results": {"notes": ["The electrons' response keeps r²SCAN's own gap, which is about 1.7 eV on its k-mesh, though a mesh can miss the band edges. The cell is clamped, as above its acoustic resonances, so the part that a piezoelectric strain adds is left out.", "The product n³r is largest for about the same light and field as r.", "The ratio of n³r to the clamped permittivity along the field is largest for about the same light and field as r.", "The third order and the refractive indices are calculated without the U, so their gap is usually narrower than the ground state's, and the electrons' response may be too large. With the U the electrons' mean linear susceptibility is 3.72, against 3.98 without it, which by Miller's rule would multiply χ⁽²⁾ by about 0.82. The clamped permittivity has the U, and so can be under n². The tests that give the known error had no crystal that needs a U."]}, "run_times": {"this_property": ["r²SCAN DFPT Raman tensors and χ⁽²⁾ with their ground state (9 atoms, 5×5×5 k-mesh, further k-points of its own for the field's response): 40 s on 16 vCPUs (AMD EPYC).", "r²SCAN+U DFPT Γ-point phonons, permittivity and Born charges with their ground state (9 atoms, 150 k-points, further k-points of its own for the field's response): 30 s on 16 vCPUs (AMD EPYC).", "Together these used 19 vCPU-minutes."]}}